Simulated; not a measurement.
{"material": "amorphous SiO₂/largely crystalline HfO₂ with an oxide layer of 75% Li and 25% Na", "family": "dipole layers between amorphous silica and largely crystalline hafnia", "design": {"dopant": "Li", "codopant": "Na", "share": 25}, "added_cations_1e14_per_cm2": {"Li": 5.44, "Na": 1.81}, "method": "Learned potentials made this structure. NEP89 quenched the two films, and PET-MAD relaxed them, and then, with every mass set to 25 u, melted the middle of the stack at 5000 K, held it at 3200 K for 4.5 ps, cooled it to 1400 K in 9 ps and then to 100 K, and relaxed it. r²SCAN at 500 eV (PAW, Γ point, dipole correction) then relaxed it for up to 12 steps, towards 0.12 eV/Å. Atoms tagged 0 stayed where the potentials put them, and those tagged 2 moved as one body. The undoped stacks' and crystalline oxides' values were calculated beforehand in the DFT code, with the same PAW files. A threshold shift is the vacuum step of a blank, which is the same stack with a layer of HfO₂, less this stack's.", "check_against_measurements": "This method missed its check: for six elements, differences between mean shifts were 0.32 V off, where 0.25 was allowed and predicting no change gives 0.44. That supports a large change's direction, and not its size. The other quantities are unchecked. No measured shift was compared for Li. No measured shift was compared for Na.", "limits": "There is no silicon channel, gate metal or fixed charge, and the layer was put at the interface by hand. The potentials have no explicit long-range electrostatics. PET-MAD's energies favour large dipoles more than r²SCAN's do, so it probably exaggerates differences between layers. The slab's free faces can set its gap. The melt's height is fixed by an assumed volume for each oxide, which the added thickness mostly repeats.", "note": "This is one small glass. Its step scatters from glass to glass by 0.6 to 1.2 V, depending on the layer, so only the mean of many is a prediction. A state's shares are as the DFT code divides it among the atoms, and another division would give other shares.", "zero_of_the_shifts": "The blank only adds HfO₂ to HfO₂, which should shift nothing, yet its vacuum step lies 0.26 ± 0.05 V from that of the stack with no layer, for an unknown cause. So the zero of these shifts is unsure by about that much, and those from the blank were mostly more negative than the measured ones.", "threshold_shift_of_all_cells_V": {"mean": -1.028, "standard_error": 0.078, "cells": 127, "mean_from_the_stack_with_no_layer": -0.762}, "r2SCAN": {"vacuum_step_hafnia_less_silica_eV": -0.531, "slab_gap_eV": 3.967, "highest_filled_state_shares": {"O": 0.95, "Si": 0.0, "Hf": 0.05, "Li": 0.0, "Na": 0.0}, "lowest_empty_state_shares": {"O": 0.44, "Si": 0.0, "Hf": 0.55, "Li": 0.0, "Na": 0.0}, "threshold_shift_V": -0.858, "largest_force_left_eV_per_angstrom": 0.11, "dopants": {"Li": {"effective_coordination_number": 3.43, "oxygen_bond_angstrom": 1.975, "share_of_its_oxygens_on_Si": 0.41, "share_of_its_oxygens_on_Hf": 0.71}, "Na": {"effective_coordination_number": 4.01, "oxygen_bond_angstrom": 2.339, "share_of_its_oxygens_on_Si": 0.67, "share_of_its_oxygens_on_Hf": 0.67}}, "Si_O_Si_bridges": 45, "oxygens_on_one_Si": 7, "O_O_bonds": 0}, "structure_from_the_learned_potentials": {"cell_angstrom": [10.5, 10.5, 28.0], "elements": "O O O Si O O Si Si O O O O O O Si O O Si Si O O O Si O O Si Si Si Si O O O Si Si O O O O O O O O O Si O Si O O O O O O Si Si Si O Si O Si O Si O O Si O Si Si O O O O O O O Hf O O O Hf O O O Hf O O O O Hf Hf Hf O Hf Hf Hf O Hf Hf O Hf O Hf Hf O O O Hf Hf O O O O O Hf O O O Hf O O O Hf Hf O Hf O Hf Hf O O O O O O O O O Hf O O O O O O O Li O O Li Li Li O Li Li O Na Na", "tags": "001010111011001110000110000011110101011110001100110011000111111100001100212122211211121222112121112111212212211112122212222121111112221122221212111111111111", "positions_angstrom": [[1.993, 1.491, 9.079], [4.124, 2.274, 7.682], [3.112, 10.007, 14.196], [9.264, 4.665, 6.158], [8.861, 9.133, 10.776], [5.684, 2.677, 5.651], [6.178, 9.973, 8.924], [5.917, 3.65, 12.635], [0.45, 0.238, 11.322], [8.797, 4.752, 7.713], [8.022, 8.322, 13.262], [0.85, 5.909, 10.122], [2.145, 7.383, 8.143], [10.11, 0.345, 8.835], [5.035, 4.664, 10.025], [10.098, 10.405, 13.707], [3.75, 3.69, 9.718], [0.971, 0.713, 8.072], [4.201, 2.12, 6.077], [4.209, 0.537, 5.715], [8.827, 8.846, 6.168], [5.424, 2.147, 12.188], [10.249, 9.814, 10.192], [0.707, 1.694, 6.789], [6.186, 9.282, 6.147], [2.077, 8.446, 6.91], [9.853, 7.606, 6.478], [4.667, 9.713, 6.535], [5.595, 0.629, 11.649], [4.713, 7.974, 11.642], [1.583, 5.616, 12.685], [6.46, 4.383, 9.307], [0.854, 7.152, 9.107], [8.83, 3.35, 11.585], [7.365, 2.613, 7.782], [5.104, 4.636, 11.648], [4.688, 10.034, 8.124], [2.877, 7.218, 16.113], [2.647, 8.041, 12.888], [0.758, 8.552, 9.984], [4.188, 10.404, 11.976], [10.065, 7.369, 8.104], [2.804, 2.816, 5.504], [7.881, 3.848, 8.699], [6.058, 0.589, 10.099], [10.5, 1.083, 12.654], [1.689, 9.894, 7.514], [1.978, 3.761, 7.781], [9.774, 6.952, 11.974], [4.835, 6.252, 9.775], [3.549, 8.567, 6.234], [7.71, 10.076, 8.171], [6.746, 9.335, 13.729], [0.352, 5.755, 11.7], [2.926, 2.761, 8.65], [8.186, 3.61, 5.485], [1.425, 3.113, 6.395], [6.176, 8.467, 9.44], [8.456, 7.85, 11.721], [7.188, 6.996, 11.17], [5.707, 7.418, 10.545], [7.487, 3.846, 12.314], [9.126, 1.903, 12.234], [3.946, 8.997, 12.91], [9.304, 6.249, 5.741], [7.235, 2.443, 6.16], [7.643, 9.903, 6.56], [7.726, 0.898, 5.869], [8.731, 3.336, 9.972], [5.294, 6.288, 17.085], [0.268, 4.088, 5.825], [0.856, 7.983, 5.926], [8.333, 4.698, 22.462], [9.117, 7.637, 16.555], [1.789, 2.946, 22.086], [9.506, 2.814, 16.801], [8.331, 1.199, 22.458], [0.317, 9.947, 20.701], [9.704, 8.196, 20.988], [4.385, 1.159, 18.885], [4.522, 8.269, 18.911], [0.315, 2.948, 20.699], [2.913, 9.305, 16.022], [1.068, 2.107, 13.209], [9.538, 4.495, 18.815], [3.04, 9.954, 20.503], [2.117, 8.285, 18.1], [1.79, 9.947, 22.089], [1.79, 6.445, 22.082], [7.04, 6.446, 22.09], [7.005, 4.63, 18.068], [3.478, 2.908, 18.314], [4.456, 8.198, 20.985], [5.549, 9.951, 18.363], [3.084, 8.199, 22.455], [8.679, 9.924, 18.216], [7.296, 6.554, 17.402], [7.09, 8.62, 18.052], [7.036, 2.946, 22.087], [4.288, 3.134, 16.555], [0.365, 4.207, 17.391], [0.676, 7.169, 16.851], [0.641, 1.198, 22.515], [4.67, 10.093, 16.636], [3.084, 4.696, 22.453], [9.703, 1.197, 20.987], [1.354, 9.896, 18.847], [5.892, 8.2, 22.515], [5.566, 2.946, 20.697], [7.346, 5.723, 15.691], [10.049, 0.862, 18.892], [1.636, 2.755, 17.752], [8.039, 2.931, 18.156], [3.042, 6.448, 20.499], [5.28, 8.722, 13.915], [5.568, 6.448, 20.7], [4.451, 1.196, 20.987], [0.643, 4.699, 22.512], [0.83, 8.51, 15.284], [8.291, 9.947, 20.504], [7.039, 9.947, 22.087], [9.702, 4.697, 20.988], [8.334, 8.197, 22.46], [5.901, 4.337, 16.085], [0.643, 8.194, 22.513], [3.534, 6.594, 18.118], [9.334, 9.097, 15.091], [6.905, 2.664, 16.412], [6.751, 10.428, 12.529], [1.82, 0.14, 17.087], [9.482, 10.444, 16.487], [8.29, 6.447, 20.504], [0.318, 6.446, 20.693], [5.892, 4.697, 22.512], [7.191, 0.844, 18.352], [1.626, 5.74, 18.051], [4.455, 4.696, 20.983], [5.89, 1.196, 22.513], [3.037, 2.942, 20.5], [3.082, 1.198, 22.463], [4.102, 4.719, 18.877], [8.288, 2.95, 20.503], [7.392, 9.916, 15.06], [5.57, 9.948, 20.694], [3.146, 6.623, 11.83], [5.525, 3.928, 14.138], [10.045, 4.353, 11.944], [2.1, 6.761, 14.194], [1.389, 9.282, 13.51], [0.921, 3.93, 13.424], [10.199, 8.584, 18.78], [5.377, 1.503, 16.273], [0.28, 1.359, 17.06], [0.359, 5.483, 15.838], [3.194, 1.618, 13.307], [8.417, 1.659, 15.082]]}, "structure_after_r2SCAN": {"cell_angstrom": [10.5, 10.5, 28.0], "elements": "O O O Si O O Si Si O O O O O O Si O O Si Si O O O Si O O Si Si Si Si O O O Si Si O O O O O O O O O Si O Si O O O O O O Si Si Si O Si O Si O Si O O Si O Si Si O O O O O O O Hf O O O Hf O O O Hf O O O O Hf Hf Hf O Hf Hf Hf O Hf Hf O Hf O Hf Hf O O O Hf Hf O O O O O Hf O O O Hf O O O Hf Hf O Hf O Hf Hf O O O O O O O O O Hf O O O O O O O Li O O Li Li Li O Li Li O Na Na", "tags": "001010111011001110000110000011110101011110001100110011000111111100001100212122211211121222112121112111212212211112122212222121111112221122221212111111111111", "positions_angstrom": [[1.993, 1.491, 9.079], [4.124, 2.274, 7.682], [3.327, 10.046, 14.259], [9.264, 4.665, 6.158], [8.894, 9.131, 10.77], [5.684, 2.677, 5.651], [6.18, 9.979, 8.936], [5.994, 3.629, 12.638], [0.522, 0.235, 11.27], [8.797, 4.752, 7.713], [8.136, 8.324, 13.251], [0.862, 5.887, 10.086], [2.145, 7.383, 8.143], [10.11, 0.345, 8.835], [5.05, 4.66, 10.041], [10.285, 10.385, 13.688], [3.762, 3.697, 9.71], [0.971, 0.713, 8.072], [4.201, 2.12, 6.077], [4.209, 0.537, 5.715], [8.827, 8.846, 6.168], [5.468, 2.131, 12.214], [10.273, 9.81, 10.183], [0.707, 1.694, 6.789], [6.186, 9.282, 6.147], [2.077, 8.446, 6.91], [9.853, 7.606, 6.478], [4.667, 9.713, 6.535], [5.674, 0.617, 11.67], [4.808, 7.901, 11.743], [1.643, 5.637, 12.649], [6.475, 4.391, 9.31], [0.854, 7.152, 9.107], [8.905, 3.316, 11.56], [7.365, 2.613, 7.782], [5.149, 4.605, 11.662], [4.688, 10.034, 8.124], [3.102, 7.22, 16.174], [2.779, 8.043, 13.035], [0.772, 8.542, 9.976], [4.296, 10.344, 11.988], [10.065, 7.369, 8.104], [2.804, 2.816, 5.504], [7.881, 3.848, 8.699], [6.095, 0.604, 10.105], [10.635, 1.065, 12.618], [1.689, 9.894, 7.514], [1.978, 3.761, 7.781], [9.828, 6.932, 11.941], [4.863, 6.252, 9.806], [3.549, 8.567, 6.234], [7.71, 10.076, 8.171], [6.916, 9.367, 13.752], [0.403, 5.744, 11.668], [2.926, 2.761, 8.65], [8.186, 3.61, 5.485], [1.425, 3.113, 6.395], [6.157, 8.487, 9.486], [8.517, 7.839, 11.714], [7.258, 6.98, 11.146], [5.755, 7.4, 10.584], [7.554, 3.801, 12.274], [9.249, 1.889, 12.232], [4.092, 8.986, 12.991], [9.304, 6.249, 5.741], [7.235, 2.443, 6.16], [7.643, 9.903, 6.56], [7.726, 0.898, 5.869], [8.759, 3.314, 9.947], [5.537, 6.261, 17.072], [0.268, 4.088, 5.825], [0.856, 7.983, 5.926], [8.661, 4.668, 22.494], [9.338, 7.651, 16.572], [2.117, 2.915, 22.118], [9.819, 2.818, 16.818], [8.659, 1.168, 22.489], [0.645, 9.916, 20.732], [10.032, 8.165, 21.019], [4.688, 1.132, 18.918], [4.854, 8.227, 18.943], [0.643, 2.917, 20.73], [3.19, 9.298, 16.073], [1.223, 2.081, 13.157], [9.858, 4.459, 18.847], [3.368, 9.923, 20.534], [2.451, 8.313, 18.165], [2.118, 9.916, 22.12], [2.118, 6.414, 22.114], [7.368, 6.415, 22.122], [7.347, 4.674, 18.024], [3.784, 2.884, 18.343], [4.784, 8.168, 21.016], [5.842, 9.926, 18.397], [3.412, 8.168, 22.486], [8.978, 9.926, 18.251], [7.549, 6.587, 17.319], [7.392, 8.627, 18.08], [7.364, 2.915, 22.118], [4.604, 3.073, 16.592], [0.665, 4.232, 17.403], [0.93, 7.225, 16.957], [0.969, 1.166, 22.546], [4.956, 10.055, 16.681], [3.412, 4.665, 22.484], [10.031, 1.166, 21.018], [1.679, 9.914, 18.892], [6.22, 8.169, 22.546], [5.894, 2.914, 20.728], [7.564, 5.752, 15.608], [10.392, 0.829, 18.92], [1.955, 2.794, 17.743], [8.354, 2.955, 18.16], [3.37, 6.417, 20.53], [5.455, 8.745, 13.966], [5.896, 6.417, 20.732], [4.779, 1.165, 21.018], [0.971, 4.668, 22.544], [1.048, 8.556, 15.37], [8.619, 9.916, 20.535], [7.367, 9.916, 22.118], [10.03, 4.666, 21.019], [8.662, 8.166, 22.492], [6.166, 4.334, 16.085], [0.971, 8.163, 22.545], [3.818, 6.579, 18.155], [9.548, 9.105, 15.123], [7.221, 2.689, 16.412], [6.86, 10.452, 12.54], [2.113, 0.155, 17.131], [9.718, 10.459, 16.493], [8.618, 6.416, 20.536], [0.646, 6.415, 20.724], [6.22, 4.666, 22.543], [7.505, 0.848, 18.38], [1.891, 5.762, 18.113], [4.783, 4.666, 21.014], [6.218, 1.165, 22.545], [3.365, 2.911, 20.531], [3.41, 1.167, 22.494], [4.411, 4.696, 18.896], [8.616, 2.919, 20.534], [7.613, 9.955, 15.055], [5.898, 9.917, 20.726], [3.233, 6.624, 11.97], [5.667, 3.924, 14.151], [10.115, 4.331, 11.906], [2.108, 6.743, 14.281], [1.579, 9.346, 13.647], [1.057, 3.901, 13.329], [10.524, 8.563, 18.768], [5.715, 1.483, 16.323], [0.588, 1.368, 17.093], [0.617, 5.561, 15.894], [3.359, 1.628, 13.419], [8.728, 1.671, 15.113]]}, "run_times": ["melt and quench of 2 cells with the learned potential PET-MAD, 64 runs (156 atoms): 2,222 to 4,991 s each on 4 vCPUs (AMD EPYC, Intel Xeon).", "r²SCAN relaxation, 127 runs (156 atoms): 95 to 758 s each on 16 vCPUs (AMD EPYC, Intel Xeon).", "HSE06 single point, 4 runs (156 atoms): 324 to 595 s each on 16 vCPUs (AMD EPYC, Intel Xeon)."]}